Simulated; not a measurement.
{"formula": "Fe4Ir2AlSi", "space_group": "P-4m2", "property": "magnetic ground state among collinear orders", "method": {"name": "r²SCAN", "program": "dft", "known_error": "On metals of V to Ni other than oxides and halides in our tests, it told rightly whether a magnet has a net moment or is an antiferromagnet in 82 of 96, made strong magnets' net moments 14% too large on average, and gave moments to 13 of 22 that have no magnetic order. Its competing phases and elements may have used any of our builds. Put on one zero, their energies agreed within 0.13 meV per atom in nine of ten, but about one magnetic run in fifty ended in another state."}, "notes": ["The moments are spins alone, and a site's is that within a sphere whose radius is about 0.4 of its atom's shortest bond.", "A label such as Fe1 counts that element's sites, in the structure's order.", "The values with spin–orbit coupling rest on a further run, with no atom moved and the spins started along c. All the others leave it out.", "Moments that are too large can reverse the polarisation's sign, as they do in iron.", "r²SCAN puts the magnetic metals Cr, Fe and Co too low in energy beside many of their compounds, so one that has been made can seem unstable, most of all where that element is among its competing phases.", "In our tests r²SCAN made most magnetic metals' net moments too large, a few by over half. A weak moment can be several times too large, and even a large one may not be real."], "caution": "Some of these results are doubtful; see the notes after them.", "values": {"magnetic_order": "ferromagnetic", "kind_of_order_is_decided_in_this_method": true, "net_moment_μB_per_formula_unit": 10.6, "magnetisation_T": 1.24, "site_moments_μB": {"Fe1": 3.0, "Fe2": 2.99, "Fe3": 2.27, "Ir": 0.33, "Al": -0.06, "Si": -0.06}, "spin_polarisation_at_fermi_level_percent": -28, "with_spin_orbit": {"sizes_of_spin_moments_μB": {"Fe": {"from": 2.28, "to": 2.99}, "Ir": 0.33}, "net_spin_moment_μB_per_formula_unit": 10.62}, "without_it_on_the_same_k_points": {"sizes_of_spin_moments_μB": {"Fe": {"from": 2.28, "to": 2.99}, "Ir": 0.34}, "net_spin_moment_μB_per_formula_unit": 10.64}, "list_of_orders": [{"order": "parallel spins", "energy_meV_per_magnetic_atom": 0}, {"order": "spins opposed in 1/4 of the Fe2–Fe3 pairs at 2.51 Å, half of the Fe3–Fe3 pairs at 4.10 Å and 7/12 of the Fe1–Fe3 pairs at 4.85 Å", "energy_meV_per_magnetic_atom": 134}, {"order": "spins opposed in 1/4 of the Fe2–Fe3 pairs at 2.51 Å, half of the Fe3–Fe3 pairs at 4.10 Å and 3/4 of the Fe1–Fe3 pairs at 4.85 Å", "energy_meV_per_magnetic_atom": 144}, {"order": "spins opposed in all of the Fe2–Fe3 pairs at 2.51 Å, none of the Fe3–Fe3 pairs at 4.10 Å and none of the Fe1–Fe3 pairs at 4.85 Å", "energy_meV_per_magnetic_atom": 240}]}, "structure": {"cell": {"a": 4.125, "c": 5.875}, "sites": [["Fe", "1a", 0, 0, 0], ["Fe", "1c", 0.5, 0.5, 0.5], ["Fe", "2g", 0, 0.5, 0.2551], ["Ir", "2g", 0, 0.5, 0.7429], ["Al", "1b", 0.5, 0.5, 0], ["Si", "1d", 0, 0, 0.5]], "relaxed_in": "r²SCAN", "starting_structure": "a calculated one from the Open Quantum Materials Database"}, "ground_state": {"method": "r²SCAN", "program": "dft", "energy_above_hull_meV_per_atom": 54}, "notes_on_the_results": {"notes": ["By their coarse meshes of k-points, the list's energies can be several meV off.", "The polarisation is averaged over about 0.1 eV, and is negative since it favours the minority spin.", "This is the lowest state found from 19 collinear starts. The list's distances and energies, per Fe, are from rougher runs with fewer k-points, on the structure relaxed from parallel spins. With the two compared states relaxed and with the full k-points, the best other state (spins opposed in 1/4 of the Fe2–Fe3 pairs at 2.51 Å, half of Fe3–Fe3 at 4.10 Å and 3/4 of Fe1–Fe3 at 4.85 Å) lies 138 meV per Fe higher. The list leaves out further states, from +193 up."]}}